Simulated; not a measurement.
{"formula": "TiV12Al3", "space_group": "Pmmm", "property": "magnetic ground state among collinear orders", "method": {"name": "r²SCAN", "program": "dft", "known_error": "On metals of V to Ni other than oxides and halides in our tests, it told rightly whether a magnet has a net moment or is an antiferromagnet in 82 of 96, made strong magnets' net moments 14% too large on average, and gave moments to 13 of 22 that have no magnetic order. Its competing phases and elements may have used any of our builds. Put on one zero, their energies agreed within 0.13 meV per atom in nine of ten, but about one magnetic run in fifty ended in another state."}, "notes": ["The moments are spins alone, and a site's is that within a sphere whose radius is about 0.4 of its atom's shortest bond.", "A label such as V1 counts that element's sites, in the structure's order.", "Plain r²SCAN's moments in the antiferromagnetic metals that we tested were about right where the measured ones are large, but 1 to 2 μB too high where those are about 2 μB or less. Plain r²SCAN also gives moments, small or large, to many metals that have no magnetic order."], "caution": "Some of these results are doubtful; see the notes after them.", "structure": {"cell": {"a": 4.815, "b": 4.854, "c": 9.567}, "sites": [["Ti", "1a", 0, 0, 0], ["V", "2k", 0.2449, 0.5, 0], ["V", "2l", 0.246, 0.5, 0.5], ["V", "2s", 0.5, 0, 0.1301], ["V", "2s", 0.5, 0, 0.3797], ["V", "4u", 0, 0.2494, 0.2497], ["Al", "1c", 0, 0, 0.5], ["Al", "2t", 0.5, 0.5, 0.2504]], "relaxed_in": "r²SCAN", "starting_structure": "a calculated one from the Alexandria database"}, "values": {"magnetic_order": "antiferromagnetic", "kind_of_order_is_decided_in_this_method": true, "net_moment_μB_per_formula_unit": 0.0, "site_moments_μB": {"V1": [0.51, -0.51], "V2": [1.12, -1.12], "V3": [0.9, -0.9, 0.83, -0.83], "V4": [0.32, -0.32, 0.02, -0.02], "V5": [0.57, -0.57, 0.47, -0.47]}, "list_of_orders": [{"order": "spins opposed in all of the V2–V2 pairs at 2.35 Å and all of the V1–V1 pairs at 2.40 Å (0.6 to 1.1 μB on only 1/3 of the V)", "energy_meV_per_magnetic_atom": -8.7}, {"order": "the ground state's order (spins opposed in all of the V2–V2 pairs at 2.35 Å, none of the V5–V5 pairs at 2.38 Å, all of the V1–V1 pairs at 2.40 Å, all of the V3–V4 pairs at 2.41 Å and all of the V5–V5 pairs at 2.42 Å)", "energy_meV_per_magnetic_atom": -8.4}, {"order": "spins opposed in all of the V5–V5 pairs at 2.38 Å and all at 2.42 Å (0.7 μB on only 1/3 of the V)", "energy_meV_per_magnetic_atom": -2.1}, {"order": "parallel spins (0.2 to 0.5 μB on V)", "energy_meV_per_magnetic_atom": 0}, {"order": "spins opposed in all of the V4–V4 pairs at 2.30 Å, none of the V5–V5 pairs at 2.38 Å, all of the V3–V4 pairs at 2.41 Å and all of the V5–V5 pairs at 2.42 Å (0.2 to 0.7 μB on only 2/3 of the V)", "energy_meV_per_magnetic_atom": 1.3}]}, "ground_state": {"method": "r²SCAN", "program": "dft", "energy_above_hull_meV_per_atom": 96}, "notes_on_the_results": {"notes": ["By their coarse meshes of k-points, the list's energies can be several meV off.", "Spins are opposed in all of the V1–V1 pairs at 2.36 Å and in all of the V2–V2 pairs at 2.37 Å.", "This is the lowest state found from 49 collinear starts. The list's distances and energies, per magnetic atom, are from rougher runs with fewer k-points, on the structure relaxed from parallel spins. With the two compared states relaxed and with the full k-points, this state lies 14.3 meV per magnetic atom below parallel spins. The order that is lowest in the list has no final run to set against this one, so the pattern of the opposed spins is in doubt. The list leaves out further states, from −0.3 up. The atoms that count as magnetic here are 2/3 of the V.", "In its magnetic order, a distortion strains the crystal by up to 1.0% and shifts atoms by up to 0.05 Å, which is averaged out in the structure that is given."]}}